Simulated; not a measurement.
{"formula": "SrZr(PO4)2", "space_group": "P-3m1", "property": "band gap under pressure", "method": {"name": "r²SCAN, from cells of slightly less and more volume with the shape and atoms relaxed, at 0 K", "program": "dft", "known_error": "In our tests of r²SCAN on nine mostly stiff crystals without moments, the gap's dE/d ln V was on average 1.0 eV from the measured one and its dE/dP 7 meV per GPa, though a soft crystal's error per GPa can be many times that."}, "notes": ["The remaining notes are on the crystal's structure and ground state.", "The gap in r²SCAN is typically 20 to 30% too narrow, by our tests."], "caution": "Some of these results are doubtful; see the notes after them.", "structure": {"cell": {"a": 5.246, "c": 7.074}, "sites": [["Sr", "1a", 0, 0, 0], ["Zr", "1b", 0, 0, 0.5], ["P", "2d", "1/3", "2/3", 0.2337], ["O", "2d", "1/3", "2/3", 0.0218], ["O", "6i", 0.1748, 0.8252, 0.3134]], "relaxed_in": "r²SCAN", "starting_structure": "a calculated one from the Alexandria database"}, "values": {"gap_slope_with_pressure_meV_per_GPa": 7.1, "gap_slope_with_log_volume_eV": -0.52, "least_direct_gap_slope_with_log_volume_eV": -0.39, "hydrostatic_bulk_modulus_GPa": 72.3}, "ground_state": {"method": "r²SCAN", "program": "dft", "energy_above_hull_meV_per_atom": 30, "band_gap_eV": 4.3, "magnetic_order": "none"}, "notes_on_the_results": {"notes": ["With 2% less and more volume (steps of 0.02 in ln V), and the shape and atoms relaxed, the pressure changes by +1.54 and −1.35 GPa, which is a bulk modulus of 72.3 GPa. Each 1% of volume changes a by 0.19% and c by 0.61%.", "The r²SCAN gap changes by +14 meV when squeezed and by −7 meV when stretched, so dE/d ln V is −0.52 eV and dE/dP is 7.1 meV per GPa. The two sides differ, so that slope is rough.", "The least direct gap changes by +11 meV when squeezed and by −5 meV when stretched, so its dE/d ln V is −0.39 eV and its dE/dP is 5.4 meV per GPa. The two sides differ, so that slope is rough.", "A slope of under 1 eV in the volume is within the method's error, so even its sign is unsure.", "The remaining notes are on the crystal's structure and ground state.", "Another structure of this formula, one from the Materials Project in space group P-1, lies 25 meV per atom below the crystal."]}, "run_times": {"this_property": ["r²SCAN relaxation in a fixed cell, 5 runs (12 atoms, 288 k-points): from 6 s (2 steps) to 20 s (5 steps) on 16 vCPUs, summing to 55 s.", "r²SCAN single point with band energies, 3 runs (12 atoms, 72 k-points, bands at 25 k-points): 10 to 11 s each on 4 vCPUs (Intel Xeon), summing to 31 s.", "Together these used 17 vCPU-minutes."]}}